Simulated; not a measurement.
{"series": "dissociative adsorption, as the reaction changes (crystal: Si; face: (110); cover of the other sites: H; at two bonded surface atoms (bare Si and bare Ge))", "what_changes": "the reaction", "about": "These values are gathered from the members' own records, and the series may have further members that aren't given here. A pair of members is compared in the methods that have both. The methods disagree on it if two put it in opposite orders, each by more than any stated margin, and it's otherwise too close to tell if one is within that margin. Signs are counted likewise. A percentage is null where the mean size is within the margin. Agreement between methods doesn't show that they're right.", "quantities": [{"quantity": "the barrier from the lowest earlier minimum on the surface to the saddle, in eV", "methods_and_checks": ["Plane-wave PAW DFT on slabs in the DFT code, with no zero-point terms. A learned potential proposed the structures, r²SCAN+rVV10 converged them, and any other method is a single point on those. This sort of step missed our check against measurements. Against 3 measured activation energies of hydrides' and HCl's sticking on Si(001) and Ge(001), with zero-point terms added and the lowest of our mechanisms for each, r²SCAN+rVV10 was off by 0.33 eV on average (98% of their mean size), and too low in each. On the same structures the error was 0.26 eV (77%) in HSE06-D3(BJ), 0.21 eV (62%) in rev-vdW-DF2, 0.19 eV (57%) in RPBE. An apparent activation energy of sticking is only a rough measure of the saddle's energy from the gas. RPBE has no dispersion term, so can put a state that dispersion binds, as it does a large adsorbed molecule, far too high. The methods' agreement is therefore also counted without it. A value “on a cluster” is a hybrid's on the slab, corrected to the named method on a cluster that is cut from it, and so isn't independent of that hybrid's."], "members": [{"member": "AsH₃(g) → AsH₂* + H*", "note": "Its reaction energy is for the product in which AsH₂ goes to the Ge atom and H to the Si atom, and its other values are for a path on which AsH₂ goes to the Si atom and H to the Ge atom.", "r²SCAN+rVV10": 0.55, "CCSD(T) on a cluster": 0.73, "HSE06-D3(BJ)": 0.63, "rev-vdW-DF2": 0.55, "RPBE": 0.54, "ωB97M-V on a cluster": 0.84}, {"member": "BH₃(g) → BH₂* + H*", "r²SCAN+rVV10": 0.07, "CCSD(T) on a cluster": 0.01, "HSE06-D3(BJ)": 0.06, "rev-vdW-DF2": 0.09, "RPBE": 0.1, "ωB97M-V on a cluster": 0.01}, {"member": "B₂H₆(g) → BH₃* + BH₃(g)", "note": "Only a part of the step has a saddle."}, {"member": "GeH₄(g) → GeH₃* + H*", "note": "Its value was withheld."}, {"member": "Ge₂H₆(g) → GeH₃* + GeH₃*", "note": "Its own record lists a doubt.", "r²SCAN+rVV10": 0.54, "CCSD(T) on a cluster": 0.7, "HSE06-D3(BJ)": 0.55, "rev-vdW-DF2": 0.51, "RPBE": 0.57, "ωB97M-V on a cluster": 0.74}, {"member": "PH₃(g) → PH₂* + H*", "note": "Its reaction energy is for the product in which PH₂ goes to the Ge atom and H to the Si atom, and its other values are for a path on which PH₂ goes to the Si atom and H to the Ge atom.", "r²SCAN+rVV10": 0.72, "CCSD(T) on a cluster": 0.92, "HSE06-D3(BJ)": 0.82, "rev-vdW-DF2": 0.72, "RPBE": 0.7, "ωB97M-V on a cluster": 1.03}, {"member": "SiHCl₃(g) → SiHCl₂* + Cl*", "r²SCAN+rVV10": 0.27, "CCSD(T) on a cluster": 0.37, "HSE06-D3(BJ)": 0.29, "rev-vdW-DF2": 0.32, "RPBE": 0.48, "ωB97M-V on a cluster": 0.33}, {"member": "SiH₂Cl₂(g) → SiHCl₂* + H*", "r²SCAN+rVV10": 0.34, "CCSD(T) on a cluster": 0.53, "HSE06-D3(BJ)": 0.43, "rev-vdW-DF2": 0.45, "RPBE": 0.48, "ωB97M-V on a cluster": 0.53}, {"member": "SiH₂Cl₂(g) → SiH₂Cl* + Cl*", "r²SCAN+rVV10": 0.15, "CCSD(T) on a cluster": 0.24, "HSE06-D3(BJ)": 0.17, "rev-vdW-DF2": 0.22, "RPBE": 0.27, "ωB97M-V on a cluster": 0.23}, {"member": "SiH₃CH₃(g) → SiH₂CH₃* + H*", "r²SCAN+rVV10": 0.47, "CCSD(T) on a cluster": 0.6, "HSE06-D3(BJ)": 0.5, "rev-vdW-DF2": 0.54, "RPBE": 0.48, "ωB97M-V on a cluster": 0.6}, {"member": "SiH₄(g) → SiH₃* + H*", "r²SCAN+rVV10": 0.41, "CCSD(T) on a cluster": 0.57, "HSE06-D3(BJ)": 0.46, "rev-vdW-DF2": 0.51, "RPBE": 0.44, "ωB97M-V on a cluster": 0.59}, {"member": "Si₂H₆(g) → SiH₃* + SiH₃*", "r²SCAN+rVV10": 0.51, "CCSD(T) on a cluster": 0.69, "HSE06-D3(BJ)": 0.52, "rev-vdW-DF2": 0.58, "RPBE": 0.62, "ωB97M-V on a cluster": 0.7}, {"member": "Si₂H₆(g) → Si₂H₅* + H*", "r²SCAN+rVV10": 0.35, "CCSD(T) on a cluster": 0.45, "HSE06-D3(BJ)": 0.37, "rev-vdW-DF2": 0.43, "RPBE": 0.39, "ωB97M-V on a cluster": 0.49}], "agreement": {"margin": 0.03, "all methods but CCSD(T) on a cluster and RPBE and ωB97M-V on a cluster": {"on_each_member's_sign": {"agree": 11, "disagree": 0}, "on_each_pair's_order": {"agree": 45, "disagree": 0, "too_close_to_tell": 10}}, "all methods": {"on_each_member's_sign": {"agree": 10, "disagree": 0, "too_close_to_tell": 1}, "on_each_pair's_order": {"agree": 40, "disagree": 5, "too_close_to_tell": 10}}, "HSE06-D3(BJ) against r²SCAN+rVV10": {"on_each_member's_sign": {"agree": 11, "disagree": 0}, "on_each_pair's_order": {"agree": 50, "disagree": 0, "too_close_to_tell": 5}, "mean_difference": 0.0382, "mean_absolute_difference_as_percent_of_the_mean_size": 10.0, "mean_absolute_difference_in_changes_between_members_as_percent_of_their_mean_size": 18.8}, "rev-vdW-DF2 against r²SCAN+rVV10": {"on_each_member's_sign": {"agree": 11, "disagree": 0}, "on_each_pair's_order": {"agree": 47, "disagree": 0, "too_close_to_tell": 8}, "mean_difference": 0.0491, "mean_absolute_difference_as_percent_of_the_mean_size": 13.7, "mean_absolute_difference_in_changes_between_members_as_percent_of_their_mean_size": 23.9}, "CCSD(T) on a cluster against r²SCAN+rVV10": {"on_each_member's_sign": {"agree": 10, "disagree": 0, "too_close_to_tell": 1}, "on_each_pair's_order": {"agree": 51, "disagree": 0, "too_close_to_tell": 4}, "mean_difference": 0.13, "mean_absolute_difference_as_percent_of_the_mean_size": 35.4, "mean_absolute_difference_in_changes_between_members_as_percent_of_their_mean_size": 34.8}, "RPBE against r²SCAN+rVV10": {"on_each_member's_sign": {"agree": 11, "disagree": 0}, "on_each_pair's_order": {"agree": 45, "disagree": 4, "too_close_to_tell": 6}, "mean_difference": 0.0627, "mean_absolute_difference_as_percent_of_the_mean_size": 17.1, "mean_absolute_difference_in_changes_between_members_as_percent_of_their_mean_size": 36.8}, "ωB97M-V on a cluster against r²SCAN+rVV10": {"on_each_member's_sign": {"agree": 10, "disagree": 0, "too_close_to_tell": 1}, "on_each_pair's_order": {"agree": 51, "disagree": 0, "too_close_to_tell": 4}, "mean_difference": 0.155, "mean_absolute_difference_as_percent_of_the_mean_size": 41.8, "mean_absolute_difference_in_changes_between_members_as_percent_of_their_mean_size": 53.9}}}, {"quantity": "the largest rise on the whole way from the reactants to the products, any desorption included, in eV", "methods_and_checks": ["Plane-wave PAW DFT on slabs in the DFT code, with no zero-point terms. A learned potential proposed the structures, r²SCAN+rVV10 converged them, and any other method is a single point on those. This sort of step missed our check against measurements. Against 3 measured activation energies of hydrides' and HCl's sticking on Si(001) and Ge(001), with zero-point terms added and the lowest of our mechanisms for each, r²SCAN+rVV10 was off by 0.33 eV on average (98% of their mean size), and too low in each. On the same structures the error was 0.26 eV (77%) in HSE06-D3(BJ), 0.21 eV (62%) in rev-vdW-DF2, 0.19 eV (57%) in RPBE. An apparent activation energy of sticking is only a rough measure of the saddle's energy from the gas. RPBE has no dispersion term, so can put a state that dispersion binds, as it does a large adsorbed molecule, far too high. The methods' agreement is therefore also counted without it. A value “on a cluster” is a hybrid's on the slab, corrected to the named method on a cluster that is cut from it, and so isn't independent of that hybrid's."], "members": [{"member": "AsH₃(g) → AsH₂* + H*", "note": "Its reaction energy is for the product in which AsH₂ goes to the Ge atom and H to the Si atom, and its other values are for a path on which AsH₂ goes to the Si atom and H to the Ge atom.", "r²SCAN+rVV10": 0.55, "CCSD(T) on a cluster": 0.73, "HSE06-D3(BJ)": 0.63, "rev-vdW-DF2": 0.55, "RPBE": 0.54, "ωB97M-V on a cluster": 0.84}, {"member": "BH₃(g) → BH₂* + H*", "r²SCAN+rVV10": 0.07, "CCSD(T) on a cluster": 0.01, "HSE06-D3(BJ)": 0.06, "rev-vdW-DF2": 0.09, "RPBE": 0.1, "ωB97M-V on a cluster": 0.01}, {"member": "B₂H₆(g) → BH₃* + BH₃(g)", "r²SCAN+rVV10": 0.86, "CCSD(T) on a cluster": 0.71, "HSE06-D3(BJ)": 0.98, "rev-vdW-DF2": 0.97, "RPBE": 0.91, "ωB97M-V on a cluster": 0.83}, {"member": "GeH₄(g) → GeH₃* + H*", "note": "Its value was withheld."}, {"member": "Ge₂H₆(g) → GeH₃* + GeH₃*", "note": "Its own record lists a doubt.", "r²SCAN+rVV10": 0.54, "CCSD(T) on a cluster": 0.7, "HSE06-D3(BJ)": 0.55, "rev-vdW-DF2": 0.51, "RPBE": 0.75, "ωB97M-V on a cluster": 0.74}, {"member": "PH₃(g) → PH₂* + H*", "note": "Its reaction energy is for the product in which PH₂ goes to the Ge atom and H to the Si atom, and its other values are for a path on which PH₂ goes to the Si atom and H to the Ge atom.", "r²SCAN+rVV10": 0.72, "CCSD(T) on a cluster": 0.92, "HSE06-D3(BJ)": 0.82, "rev-vdW-DF2": 0.72, "RPBE": 0.7, "ωB97M-V on a cluster": 1.03}, {"member": "SiHCl₃(g) → SiHCl₂* + Cl*", "r²SCAN+rVV10": 0.27, "CCSD(T) on a cluster": 0.37, "HSE06-D3(BJ)": 0.29, "rev-vdW-DF2": 0.32, "RPBE": 0.73, "ωB97M-V on a cluster": 0.33}, {"member": "SiH₂Cl₂(g) → SiHCl₂* + H*", "r²SCAN+rVV10": 0.34, "CCSD(T) on a cluster": 0.53, "HSE06-D3(BJ)": 0.43, "rev-vdW-DF2": 0.45, "RPBE": 0.75, "ωB97M-V on a cluster": 0.53}, {"member": "SiH₂Cl₂(g) → SiH₂Cl* + Cl*", "r²SCAN+rVV10": 0.15, "CCSD(T) on a cluster": 0.24, "HSE06-D3(BJ)": 0.17, "rev-vdW-DF2": 0.22, "RPBE": 0.54, "ωB97M-V on a cluster": 0.23}, {"member": "SiH₃CH₃(g) → SiH₂CH₃* + H*", "r²SCAN+rVV10": 0.47, "CCSD(T) on a cluster": 0.6, "HSE06-D3(BJ)": 0.5, "rev-vdW-DF2": 0.54, "RPBE": 0.63, "ωB97M-V on a cluster": 0.6}, {"member": "SiH₄(g) → SiH₃* + H*", "r²SCAN+rVV10": 0.41, "CCSD(T) on a cluster": 0.57, "HSE06-D3(BJ)": 0.46, "rev-vdW-DF2": 0.51, "RPBE": 0.61, "ωB97M-V on a cluster": 0.59}, {"member": "Si₂H₆(g) → SiH₃* + SiH₃*", "r²SCAN+rVV10": 0.51, "CCSD(T) on a cluster": 0.69, "HSE06-D3(BJ)": 0.52, "rev-vdW-DF2": 0.58, "RPBE": 0.85, "ωB97M-V on a cluster": 0.7}, {"member": "Si₂H₆(g) → Si₂H₅* + H*", "r²SCAN+rVV10": 0.35, "CCSD(T) on a cluster": 0.45, "HSE06-D3(BJ)": 0.37, "rev-vdW-DF2": 0.43, "RPBE": 0.62, "ωB97M-V on a cluster": 0.49}], "agreement": {"margin": 0.03, "all methods but CCSD(T) on a cluster and RPBE and ωB97M-V on a cluster": {"on_each_member's_sign": {"agree": 12, "disagree": 0}, "on_each_pair's_order": {"agree": 56, "disagree": 0, "too_close_to_tell": 10}}, "all methods": {"on_each_member's_sign": {"agree": 11, "disagree": 0, "too_close_to_tell": 1}, "on_each_pair's_order": {"agree": 34, "disagree": 17, "too_close_to_tell": 15}}, "HSE06-D3(BJ) against r²SCAN+rVV10": {"on_each_member's_sign": {"agree": 12, "disagree": 0}, "on_each_pair's_order": {"agree": 61, "disagree": 0, "too_close_to_tell": 5}, "mean_difference": 0.045, "mean_absolute_difference_as_percent_of_the_mean_size": 10.7, "mean_absolute_difference_in_changes_between_members_as_percent_of_their_mean_size": 18.5}, "rev-vdW-DF2 against r²SCAN+rVV10": {"on_each_member's_sign": {"agree": 12, "disagree": 0}, "on_each_pair's_order": {"agree": 58, "disagree": 0, "too_close_to_tell": 8}, "mean_difference": 0.0542, "mean_absolute_difference_as_percent_of_the_mean_size": 13.5, "mean_absolute_difference_in_changes_between_members_as_percent_of_their_mean_size": 20.7}, "CCSD(T) on a cluster against r²SCAN+rVV10": {"on_each_member's_sign": {"agree": 11, "disagree": 0, "too_close_to_tell": 1}, "on_each_pair's_order": {"agree": 58, "disagree": 1, "too_close_to_tell": 7}, "mean_difference": 0.107, "mean_absolute_difference_as_percent_of_the_mean_size": 32.4, "mean_absolute_difference_in_changes_between_members_as_percent_of_their_mean_size": 42.4}, "RPBE against r²SCAN+rVV10": {"on_each_member's_sign": {"agree": 12, "disagree": 0}, "on_each_pair's_order": {"agree": 41, "disagree": 14, "too_close_to_tell": 11}, "mean_difference": 0.207, "mean_absolute_difference_as_percent_of_the_mean_size": 48.7, "mean_absolute_difference_in_changes_between_members_as_percent_of_their_mean_size": 77.2}, "ωB97M-V on a cluster against r²SCAN+rVV10": {"on_each_member's_sign": {"agree": 11, "disagree": 0, "too_close_to_tell": 1}, "on_each_pair's_order": {"agree": 60, "disagree": 1, "too_close_to_tell": 5}, "mean_difference": 0.14, "mean_absolute_difference_as_percent_of_the_mean_size": 35.5, "mean_absolute_difference_in_changes_between_members_as_percent_of_their_mean_size": 50.2}}}, {"quantity": "the saddle's energy from the gas, in eV", "methods_and_checks": ["Plane-wave PAW DFT on slabs in the DFT code, with no zero-point terms. A learned potential proposed the structures, r²SCAN+rVV10 converged them, and any other method is a single point on those. This sort of step missed our check against measurements. Against 3 measured activation energies of hydrides' and HCl's sticking on Si(001) and Ge(001), with zero-point terms added and the lowest of our mechanisms for each, r²SCAN+rVV10 was off by 0.33 eV on average (98% of their mean size), and too low in each. On the same structures the error was 0.26 eV (77%) in HSE06-D3(BJ), 0.21 eV (62%) in rev-vdW-DF2, 0.19 eV (57%) in RPBE. An apparent activation energy of sticking is only a rough measure of the saddle's energy from the gas. RPBE has no dispersion term, so can put a state that dispersion binds, as it does a large adsorbed molecule, far too high. The methods' agreement is therefore also counted without it. A value “on a cluster” is a hybrid's on the slab, corrected to the named method on a cluster that is cut from it, and so isn't independent of that hybrid's."], "members": [{"member": "AsH₃(g) → AsH₂* + H*", "note": "Its reaction energy is for the product in which AsH₂ goes to the Ge atom and H to the Si atom, and its other values are for a path on which AsH₂ goes to the Si atom and H to the Ge atom.", "r²SCAN+rVV10": -0.26, "CCSD(T) on a cluster": -0.1, "HSE06-D3(BJ)": -0.35, "rev-vdW-DF2": -0.09, "RPBE": 0.41, "ωB97M-V on a cluster": -0.03}, {"member": "BH₃(g) → BH₂* + H*", "r²SCAN+rVV10": -1.57, "CCSD(T) on a cluster": -1.44, "HSE06-D3(BJ)": -1.55, "rev-vdW-DF2": -1.29, "RPBE": -0.93, "ωB97M-V on a cluster": -1.44}, {"member": "B₂H₆(g) → BH₃* + BH₃(g)", "note": "Only a part of the step has a saddle."}, {"member": "GeH₄(g) → GeH₃* + H*", "note": "Its value was withheld."}, {"member": "Ge₂H₆(g) → GeH₃* + GeH₃*", "note": "Its own record lists a doubt.", "r²SCAN+rVV10": 0.01, "CCSD(T) on a cluster": 0.18, "HSE06-D3(BJ)": -0.12, "rev-vdW-DF2": 0.04, "RPBE": 0.75, "ωB97M-V on a cluster": 0.15}, {"member": "PH₃(g) → PH₂* + H*", "note": "Its reaction energy is for the product in which PH₂ goes to the Ge atom and H to the Si atom, and its other values are for a path on which PH₂ goes to the Si atom and H to the Ge atom.", "r²SCAN+rVV10": -0.4, "CCSD(T) on a cluster": -0.16, "HSE06-D3(BJ)": -0.42, "rev-vdW-DF2": -0.22, "RPBE": 0.27, "ωB97M-V on a cluster": -0.06}, {"member": "SiHCl₃(g) → SiHCl₂* + Cl*", "r²SCAN+rVV10": -0.09, "CCSD(T) on a cluster": -0.07, "HSE06-D3(BJ)": -0.24, "rev-vdW-DF2": -0.04, "RPBE": 0.73, "ωB97M-V on a cluster": -0.16}, {"member": "SiH₂Cl₂(g) → SiHCl₂* + H*", "r²SCAN+rVV10": -0.06, "CCSD(T) on a cluster": 0.1, "HSE06-D3(BJ)": -0.15, "rev-vdW-DF2": 0.07, "RPBE": 0.75, "ωB97M-V on a cluster": 0.04}, {"member": "SiH₂Cl₂(g) → SiH₂Cl* + Cl*", "r²SCAN+rVV10": -0.22, "CCSD(T) on a cluster": -0.17, "HSE06-D3(BJ)": -0.34, "rev-vdW-DF2": -0.13, "RPBE": 0.54, "ωB97M-V on a cluster": -0.26}, {"member": "SiH₃CH₃(g) → SiH₂CH₃* + H*", "r²SCAN+rVV10": -0.06, "CCSD(T) on a cluster": 0.09, "HSE06-D3(BJ)": -0.13, "rev-vdW-DF2": 0.07, "RPBE": 0.63, "ωB97M-V on a cluster": 0.03}, {"member": "SiH₄(g) → SiH₃* + H*", "r²SCAN+rVV10": 0.05, "CCSD(T) on a cluster": 0.23, "HSE06-D3(BJ)": 0.0, "rev-vdW-DF2": 0.19, "RPBE": 0.61, "ωB97M-V on a cluster": 0.18}, {"member": "Si₂H₆(g) → SiH₃* + SiH₃*", "r²SCAN+rVV10": 0.04, "CCSD(T) on a cluster": 0.22, "HSE06-D3(BJ)": -0.1, "rev-vdW-DF2": 0.15, "RPBE": 0.85, "ωB97M-V on a cluster": 0.16}, {"member": "Si₂H₆(g) → Si₂H₅* + H*", "r²SCAN+rVV10": -0.12, "CCSD(T) on a cluster": -0.02, "HSE06-D3(BJ)": -0.24, "rev-vdW-DF2": 0.0, "RPBE": 0.62, "ωB97M-V on a cluster": -0.05}], "agreement": {"margin": 0.03, "all methods but CCSD(T) on a cluster and RPBE and ωB97M-V on a cluster": {"on_each_member's_sign": {"agree": 5, "disagree": 4, "too_close_to_tell": 2}, "on_each_pair's_order": {"agree": 45, "disagree": 1, "too_close_to_tell": 9}}, "all methods": {"on_each_member's_sign": {"agree": 1, "disagree": 9, "too_close_to_tell": 1}, "on_each_pair's_order": {"agree": 32, "disagree": 10, "too_close_to_tell": 13}}, "HSE06-D3(BJ) against r²SCAN+rVV10": {"on_each_member's_sign": {"agree": 8, "disagree": 1, "too_close_to_tell": 2}, "on_each_pair's_order": {"agree": 45, "disagree": 0, "too_close_to_tell": 10}, "mean_difference": -0.0873, "mean_absolute_difference_as_percent_of_the_mean_size": 34.7, "mean_absolute_difference_in_changes_between_members_as_percent_of_their_mean_size": 15.4}, "rev-vdW-DF2 against r²SCAN+rVV10": {"on_each_member's_sign": {"agree": 7, "disagree": 2, "too_close_to_tell": 2}, "on_each_pair's_order": {"agree": 46, "disagree": 1, "too_close_to_tell": 8}, "mean_difference": 0.13, "mean_absolute_difference_as_percent_of_the_mean_size": 49.7, "mean_absolute_difference_in_changes_between_members_as_percent_of_their_mean_size": 18.8}, "CCSD(T) on a cluster against r²SCAN+rVV10": {"on_each_member's_sign": {"agree": 7, "disagree": 2, "too_close_to_tell": 2}, "on_each_pair's_order": {"agree": 46, "disagree": 1, "too_close_to_tell": 8}, "mean_difference": 0.14, "mean_absolute_difference_as_percent_of_the_mean_size": 53.5, "mean_absolute_difference_in_changes_between_members_as_percent_of_their_mean_size": 17.6}, "RPBE against r²SCAN+rVV10": {"on_each_member's_sign": {"agree": 3, "disagree": 7, "too_close_to_tell": 1}, "on_each_pair's_order": {"agree": 41, "disagree": 3, "too_close_to_tell": 11}, "mean_difference": 0.719, "mean_absolute_difference_as_percent_of_the_mean_size": 274.7, "mean_absolute_difference_in_changes_between_members_as_percent_of_their_mean_size": 23.8}, "ωB97M-V on a cluster against r²SCAN+rVV10": {"on_each_member's_sign": {"agree": 7, "disagree": 1, "too_close_to_tell": 3}, "on_each_pair's_order": {"agree": 41, "disagree": 4, "too_close_to_tell": 10}, "mean_difference": 0.113, "mean_absolute_difference_as_percent_of_the_mean_size": 50.7, "mean_absolute_difference_in_changes_between_members_as_percent_of_their_mean_size": 31.2}}}, {"quantity": "the adsorption energy, in eV", "methods_and_checks": ["Plane-wave PAW DFT on slabs in the DFT code, with no zero-point terms. A learned potential proposed the structures, r²SCAN+rVV10 converged them, and any other method is a single point on those. This sort of step missed our check against measurements. Against 3 measured activation energies of hydrides' and HCl's sticking on Si(001) and Ge(001), with zero-point terms added and the lowest of our mechanisms for each, r²SCAN+rVV10 was off by 0.33 eV on average (98% of their mean size), and too low in each. On the same structures the error was 0.26 eV (77%) in HSE06-D3(BJ), 0.21 eV (62%) in rev-vdW-DF2, 0.19 eV (57%) in RPBE. An apparent activation energy of sticking is only a rough measure of the saddle's energy from the gas. RPBE has no dispersion term, so can put a state that dispersion binds, as it does a large adsorbed molecule, far too high. The methods' agreement is therefore also counted without it. A value “on a cluster” is a hybrid's on the slab, corrected to the named method on a cluster that is cut from it, and so isn't independent of that hybrid's."], "members": [{"member": "AsH₃(g) → AsH₂* + H*", "note": "Its reaction energy is for the product in which AsH₂ goes to the Ge atom and H to the Si atom, and its other values are for a path on which AsH₂ goes to the Si atom and H to the Ge atom.", "r²SCAN+rVV10": -0.8, "CCSD(T) on a cluster": -0.83, "HSE06-D3(BJ)": -0.98, "rev-vdW-DF2": -0.65, "RPBE": -0.13, "ωB97M-V on a cluster": -0.87}, {"member": "BH₃(g) → BH₂* + H*", "r²SCAN+rVV10": -1.64, "CCSD(T) on a cluster": -1.45, "HSE06-D3(BJ)": -1.62, "rev-vdW-DF2": -1.38, "RPBE": -1.03, "ωB97M-V on a cluster": -1.45}, {"member": "B₂H₆(g) → BH₃* + BH₃(g)", "r²SCAN+rVV10": -0.35, "CCSD(T) on a cluster": -0.29, "HSE06-D3(BJ)": -0.41, "rev-vdW-DF2": -0.31, "RPBE": 0.21, "ωB97M-V on a cluster": -0.36}, {"member": "GeH₄(g) → GeH₃* + H*", "note": "Its own record lists a doubt. Its reaction energy is for the product in which GeH₃ goes to the Ge atom and H to the Si atom, and its other values are for a path on which GeH₃ goes to the Si atom and H to the Ge atom.", "r²SCAN+rVV10": -0.38, "CCSD(T) on a cluster": -0.33, "HSE06-D3(BJ)": -0.47, "rev-vdW-DF2": -0.34, "RPBE": 0.15, "ωB97M-V on a cluster": -0.4}, {"member": "Ge₂H₆(g) → GeH₃* + GeH₃*", "note": "Its own record lists a doubt.", "r²SCAN+rVV10": -0.53, "CCSD(T) on a cluster": -0.53, "HSE06-D3(BJ)": -0.67, "rev-vdW-DF2": -0.48, "RPBE": 0.18, "ωB97M-V on a cluster": -0.59}, {"member": "PH₃(g) → PH₂* + H*", "note": "Its reaction energy is for the product in which PH₂ goes to the Ge atom and H to the Si atom, and its other values are for a path on which PH₂ goes to the Si atom and H to the Ge atom.", "r²SCAN+rVV10": -1.12, "CCSD(T) on a cluster": -1.08, "HSE06-D3(BJ)": -1.24, "rev-vdW-DF2": -0.95, "RPBE": -0.43, "ωB97M-V on a cluster": -1.09}, {"member": "SiHCl₃(g) → SiHCl₂* + Cl*", "r²SCAN+rVV10": -0.36, "CCSD(T) on a cluster": -0.44, "HSE06-D3(BJ)": -0.53, "rev-vdW-DF2": -0.36, "RPBE": 0.25, "ωB97M-V on a cluster": -0.49}, {"member": "SiH₂Cl₂(g) → SiHCl₂* + H*", "r²SCAN+rVV10": -0.4, "CCSD(T) on a cluster": -0.43, "HSE06-D3(BJ)": -0.58, "rev-vdW-DF2": -0.38, "RPBE": 0.27, "ωB97M-V on a cluster": -0.49}, {"member": "SiH₂Cl₂(g) → SiH₂Cl* + Cl*", "r²SCAN+rVV10": -0.37, "CCSD(T) on a cluster": -0.41, "HSE06-D3(BJ)": -0.51, "rev-vdW-DF2": -0.35, "RPBE": 0.26, "ωB97M-V on a cluster": -0.49}, {"member": "SiH₃CH₃(g) → SiH₂CH₃* + H*", "r²SCAN+rVV10": -0.53, "CCSD(T) on a cluster": -0.5, "HSE06-D3(BJ)": -0.63, "rev-vdW-DF2": -0.47, "RPBE": 0.14, "ωB97M-V on a cluster": -0.58}, {"member": "SiH₄(g) → SiH₃* + H*", "r²SCAN+rVV10": -0.37, "CCSD(T) on a cluster": -0.34, "HSE06-D3(BJ)": -0.46, "rev-vdW-DF2": -0.32, "RPBE": 0.17, "ωB97M-V on a cluster": -0.41}, {"member": "Si₂H₆(g) → SiH₃* + SiH₃*", "r²SCAN+rVV10": -0.47, "CCSD(T) on a cluster": -0.47, "HSE06-D3(BJ)": -0.62, "rev-vdW-DF2": -0.43, "RPBE": 0.23, "ωB97M-V on a cluster": -0.54}, {"member": "Si₂H₆(g) → Si₂H₅* + H*", "r²SCAN+rVV10": -0.47, "CCSD(T) on a cluster": -0.47, "HSE06-D3(BJ)": -0.61, "rev-vdW-DF2": -0.43, "RPBE": 0.23, "ωB97M-V on a cluster": -0.54}], "agreement": {"margin": 0.03, "all methods but CCSD(T) on a cluster and RPBE and ωB97M-V on a cluster": {"on_each_member's_sign": {"agree": 13, "disagree": 0}, "on_each_pair's_order": {"agree": 59, "disagree": 0, "too_close_to_tell": 19}}, "all methods": {"on_each_member's_sign": {"agree": 3, "disagree": 10}, "on_each_pair's_order": {"agree": 43, "disagree": 14, "too_close_to_tell": 21}}, "HSE06-D3(BJ) against r²SCAN+rVV10": {"on_each_member's_sign": {"agree": 13, "disagree": 0}, "on_each_pair's_order": {"agree": 60, "disagree": 0, "too_close_to_tell": 18}, "mean_difference": -0.118, "mean_absolute_difference_as_percent_of_the_mean_size": 20.3, "mean_absolute_difference_in_changes_between_members_as_percent_of_their_mean_size": 17.0}, "rev-vdW-DF2 against r²SCAN+rVV10": {"on_each_member's_sign": {"agree": 13, "disagree": 0}, "on_each_pair's_order": {"agree": 62, "disagree": 0, "too_close_to_tell": 16}, "mean_difference": 0.0723, "mean_absolute_difference_as_percent_of_the_mean_size": 12.1, "mean_absolute_difference_in_changes_between_members_as_percent_of_their_mean_size": 20.7}, "CCSD(T) on a cluster against r²SCAN+rVV10": {"on_each_member's_sign": {"agree": 13, "disagree": 0}, "on_each_pair's_order": {"agree": 58, "disagree": 0, "too_close_to_tell": 20}, "mean_difference": 0.0169, "mean_absolute_difference_as_percent_of_the_mean_size": 7.4, "mean_absolute_difference_in_changes_between_members_as_percent_of_their_mean_size": 19.4}, "RPBE against r²SCAN+rVV10": {"on_each_member's_sign": {"agree": 3, "disagree": 10}, "on_each_pair's_order": {"agree": 46, "disagree": 5, "too_close_to_tell": 27}, "mean_difference": 0.638, "mean_absolute_difference_as_percent_of_the_mean_size": 106.4, "mean_absolute_difference_in_changes_between_members_as_percent_of_their_mean_size": 20.1}, "ωB97M-V on a cluster against r²SCAN+rVV10": {"on_each_member's_sign": {"agree": 13, "disagree": 0}, "on_each_pair's_order": {"agree": 62, "disagree": 0, "too_close_to_tell": 16}, "mean_difference": -0.0392, "mean_absolute_difference_as_percent_of_the_mean_size": 12.2, "mean_absolute_difference_in_changes_between_members_as_percent_of_their_mean_size": 22.8}}}, {"quantity": "the reaction energy, in eV", "methods_and_checks": ["Plane-wave PAW DFT on slabs in the DFT code, with no zero-point terms. A learned potential proposed the structures, r²SCAN+rVV10 converged them, and any other method is a single point on those. This sort of step missed our check against measurements. Against 3 measured activation energies of hydrides' and HCl's sticking on Si(001) and Ge(001), with zero-point terms added and the lowest of our mechanisms for each, r²SCAN+rVV10 was off by 0.33 eV on average (98% of their mean size), and too low in each. On the same structures the error was 0.26 eV (77%) in HSE06-D3(BJ), 0.21 eV (62%) in rev-vdW-DF2, 0.19 eV (57%) in RPBE. An apparent activation energy of sticking is only a rough measure of the saddle's energy from the gas. RPBE has no dispersion term, so can put a state that dispersion binds, as it does a large adsorbed molecule, far too high. The methods' agreement is therefore also counted without it. A value “on a cluster” is a hybrid's on the slab, corrected to the named method on a cluster that is cut from it, and so isn't independent of that hybrid's."], "members": [{"member": "AsH₃(g) → AsH₂* + H*", "note": "Its reaction energy is for the product in which AsH₂ goes to the Ge atom and H to the Si atom, and its other values are for a path on which AsH₂ goes to the Si atom and H to the Ge atom.", "r²SCAN+rVV10": -2.3, "HSE06-D3(BJ)": -2.42, "rev-vdW-DF2": -2.02, "RPBE": -1.52}, {"member": "BH₃(g) → BH₂* + H*", "r²SCAN+rVV10": -1.89, "CCSD(T) on a cluster": -1.87, "HSE06-D3(BJ)": -1.88, "rev-vdW-DF2": -1.61, "RPBE": -1.23, "ωB97M-V on a cluster": -1.86}, {"member": "B₂H₆(g) → BH₃* + BH₃(g)", "r²SCAN+rVV10": 0.51, "CCSD(T) on a cluster": 0.42, "HSE06-D3(BJ)": 0.56, "rev-vdW-DF2": 0.66, "RPBE": 0.91, "ωB97M-V on a cluster": 0.47}, {"member": "GeH₄(g) → GeH₃* + H*", "note": "Its own record lists a doubt. Its reaction energy is for the product in which GeH₃ goes to the Ge atom and H to the Si atom, and its other values are for a path on which GeH₃ goes to the Si atom and H to the Ge atom.", "r²SCAN+rVV10": -2.2, "HSE06-D3(BJ)": -2.31, "rev-vdW-DF2": -1.91, "RPBE": -1.42}, {"member": "Ge₂H₆(g) → GeH₃* + GeH₃*", "note": "Its own record lists a doubt.", "r²SCAN+rVV10": -2.27, "HSE06-D3(BJ)": -2.5, "rev-vdW-DF2": -1.98, "RPBE": -1.11}, {"member": "PH₃(g) → PH₂* + H*", "note": "Its reaction energy is for the product in which PH₂ goes to the Ge atom and H to the Si atom, and its other values are for a path on which PH₂ goes to the Si atom and H to the Ge atom.", "r²SCAN+rVV10": -2.11, "HSE06-D3(BJ)": -2.19, "rev-vdW-DF2": -1.82, "RPBE": -1.35}, {"member": "SiHCl₃(g) → SiHCl₂* + Cl*", "r²SCAN+rVV10": -2.11, "CCSD(T) on a cluster": -2.25, "HSE06-D3(BJ)": -2.33, "rev-vdW-DF2": -1.87, "RPBE": -0.94, "ωB97M-V on a cluster": -2.27}, {"member": "SiH₂Cl₂(g) → SiHCl₂* + H*", "r²SCAN+rVV10": -2.17, "CCSD(T) on a cluster": -2.26, "HSE06-D3(BJ)": -2.32, "rev-vdW-DF2": -1.89, "RPBE": -1.19, "ωB97M-V on a cluster": -2.27}, {"member": "SiH₂Cl₂(g) → SiH₂Cl* + Cl*", "r²SCAN+rVV10": -2.12, "HSE06-D3(BJ)": -2.3, "rev-vdW-DF2": -1.87, "RPBE": -1.07}, {"member": "SiH₃CH₃(g) → SiH₂CH₃* + H*", "r²SCAN+rVV10": -2.11, "CCSD(T) on a cluster": -2.19, "HSE06-D3(BJ)": -2.23, "rev-vdW-DF2": -1.82, "RPBE": -1.26, "ωB97M-V on a cluster": -2.19}, {"member": "SiH₄(g) → SiH₃* + H*", "r²SCAN+rVV10": -2.06, "CCSD(T) on a cluster": -2.12, "HSE06-D3(BJ)": -2.16, "rev-vdW-DF2": -1.77, "RPBE": -1.3, "ωB97M-V on a cluster": -2.12}, {"member": "Si₂H₆(g) → SiH₃* + SiH₃*", "r²SCAN+rVV10": -2.27, "CCSD(T) on a cluster": -2.42, "HSE06-D3(BJ)": -2.48, "rev-vdW-DF2": -1.98, "RPBE": -1.13, "ωB97M-V on a cluster": -2.42}, {"member": "Si₂H₆(g) → Si₂H₅* + H*", "r²SCAN+rVV10": -2.21, "HSE06-D3(BJ)": -2.37, "rev-vdW-DF2": -1.92, "RPBE": -1.29}], "agreement": {"margin": 0.03, "all methods but RPBE and CCSD(T) on a cluster and ωB97M-V on a cluster": {"on_each_member's_sign": {"agree": 13, "disagree": 0}, "on_each_pair's_order": {"agree": 61, "disagree": 2, "too_close_to_tell": 15}}, "all methods": {"on_each_member's_sign": {"agree": 13, "disagree": 0}, "on_each_pair's_order": {"agree": 34, "disagree": 32, "too_close_to_tell": 12}}, "HSE06-D3(BJ) against r²SCAN+rVV10": {"on_each_member's_sign": {"agree": 13, "disagree": 0}, "on_each_pair's_order": {"agree": 62, "disagree": 0, "too_close_to_tell": 16}, "mean_difference": -0.125, "mean_absolute_difference_as_percent_of_the_mean_size": 6.6, "mean_absolute_difference_in_changes_between_members_as_percent_of_their_mean_size": 18.5}, "rev-vdW-DF2 against r²SCAN+rVV10": {"on_each_member's_sign": {"agree": 13, "disagree": 0}, "on_each_pair's_order": {"agree": 64, "disagree": 0, "too_close_to_tell": 14}, "mean_difference": 0.27, "mean_absolute_difference_as_percent_of_the_mean_size": 13.3, "mean_absolute_difference_in_changes_between_members_as_percent_of_their_mean_size": 6.5}, "RPBE against r²SCAN+rVV10": {"on_each_member's_sign": {"agree": 13, "disagree": 0}, "on_each_pair's_order": {"agree": 40, "disagree": 24, "too_close_to_tell": 14}, "mean_difference": 0.878, "mean_absolute_difference_as_percent_of_the_mean_size": 43.3, "mean_absolute_difference_in_changes_between_members_as_percent_of_their_mean_size": 49.9}, "CCSD(T) on a cluster against r²SCAN+rVV10": {"on_each_member's_sign": {"agree": 7, "disagree": 0}, "on_each_pair's_order": {"agree": 19, "disagree": 0, "too_close_to_tell": 2}, "mean_difference": -0.0843, "mean_absolute_difference_as_percent_of_the_mean_size": 4.8, "mean_absolute_difference_in_changes_between_members_as_percent_of_their_mean_size": 7.6}, "ωB97M-V on a cluster against r²SCAN+rVV10": {"on_each_member's_sign": {"agree": 7, "disagree": 0}, "on_each_pair's_order": {"agree": 19, "disagree": 0, "too_close_to_tell": 2}, "mean_difference": -0.08, "mean_absolute_difference_as_percent_of_the_mean_size": 4.7, "mean_absolute_difference_in_changes_between_members_as_percent_of_their_mean_size": 9.3}}}]}